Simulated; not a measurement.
{"formula": "Sc2Mn3Si", "space_group": "C2", "property": "electric field gradients and quadrupole couplings", "method": {"name": "r²SCAN", "program": "dft", "known_error": "In our tests on 74 crystals, none a known magnet or with a U, 83 quadrupole couplings lay typically 10% from the measured ones, but small ones can be far off, and in four salts with nearly degenerate d orbitals Fe's Mössbauer splittings were mostly 1.6 to 3 times too large."}, "notes": ["The gradients are for atoms at rest. Vzz is the tensor's principal value of largest size. A coupling is the size of eQVzz/h, for the isotope's tabulated quadrupole moment Q (Stone, IAEA, INDC(NDS)-0833, 2021). A site's number counts its element's sites in the structure's order.", "The gradients are those of the magnetic state, whose order, uneven filling of the orbitals or slight distortion can give a site a gradient or an asymmetry that the structure's symmetry forbids. Where it makes a site's atoms differ, the largest is given. An NQR line leaves out the hyperfine field of that order, which would split it.", "The remaining notes are on the crystal's structure and ground state.", "r²SCAN can give a metal moments that are too large, or that the real one lacks, and can choose the wrong order.", "r²SCAN's large moments on Mn made several metals' volumes over 5% too large in our tests."], "caution": "Some of these results are doubtful; see the notes after them.", "structure": {"cell": {"a": 8.892, "b": 5.205, "c": 5.138, "beta": 123.96}, "sites": [["Sc", "4c", 0.1264, 0, 0.881], ["Mn", "2a", 0, 0.4995, 0], ["Mn", "4c", 0.2466, 0.2713, 0.4968], ["Si", "2b", 0, 0.5335, 0.5]], "relaxed_in": "r²SCAN", "starting_structure": "a calculated one from the Alexandria database"}, "values": {"sites": {"Sc": {"Vzz_1e21_V_per_m2": -1.93, "asymmetry": 0.62, "Vzz_axis": "at 85° to its shortest bond (to Si)", "isotope": "45Sc", "quadrupole_coupling_size_MHz": 10.3, "highest_NQR_line_MHz": 2.12}, "Mn1": {"Vzz_1e21_V_per_m2": 4.11, "asymmetry": 0.95, "isotope": "55Mn", "quadrupole_coupling_size_MHz": 32.8, "highest_NQR_line_MHz": 8.75}, "Mn2": {"Vzz_1e21_V_per_m2": 4.09, "asymmetry": 0.82, "isotope": "55Mn", "quadrupole_coupling_size_MHz": 32.7, "highest_NQR_line_MHz": 8.91}, "Si": {"Vzz_1e21_V_per_m2": -1.02, "asymmetry": 0.01}}}, "ground_state": {"method": "r²SCAN", "program": "dft", "energy_above_hull_meV_per_atom": 47, "magnetic_order": "antiferromagnetic"}, "notes_on_the_results": {"notes": ["At Mn1, Mn2 and Si, a coarser mesh of k-points may change the gradient by up to a quarter, or by 0.04 × 10²¹ V/m² where it is small.", "Where the asymmetry is near 1, Vzz's sign and axis say little.", "The remaining notes are on the crystal's structure and ground state.", "The crystal's relaxation began in space group R-3m with 6 atoms in the primitive cell, and didn't keep that symmetry.", "Another structure of this formula, one from the Materials Project in space group P6_3/mmc, lies 8 meV per atom below the crystal.", "A non-collinear magnetic order, of which none was calculated, is likely to be lower.", "Against the structure on which the magnetic orders were first compared, the lowest one's relaxation strains the crystal by up to 2.3% and shifts atoms by up to 0.11 Å."]}, "run_times": {"this_property": ["r²SCAN single point with electric field gradients, 2 runs (12 atoms, spin-polarised): 55 s (500 k-points) and 83 s (1,029 k-points) on 16 vCPUs (AMD EPYC)."]}}